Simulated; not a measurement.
{"formula": "CsLaCdO3", "space_group": "P2_1/m", "property": "refractive index and optical absorption", "method": {"name": "r²SCAN by independent particles, moved to HSE06's gap, without excitons, local fields, phonons or spin–orbit coupling", "program": "dft", "known_error": "In our tests on 54 crystals with direct gaps over 1.2 eV, it missed the refractive index measured below the gap by 3% on average, while Abbe numbers were about a quarter too high, and absorption near the edge was often only half the measured."}, "notes": ["r²SCAN misplaces the f levels of La, so the transitions from or to them are unreliable.", "The onsets share the error of HSE06's gap. In our tests on 31 oxides and halides of Zn, Cd, Ga, In, Ge, Sn or Sb, HSE06's gap was nearly always narrower than the measured one, by 0.55 eV on average.", "The remaining notes are on the crystal's structure and ground state.", "The gap in r²SCAN is typically 20 to 30% too narrow, by our tests."], "values": {"refractive_index_at_long_wavelengths": 1.87, "electronic_permittivity": 3.5, "refractive_index_at_589_nm": 1.92, "refractive_index_at_589_nm_by_polarisation": {"at 33° from a": 1.84, "along b": 1.91, "at 51° from c": 2.0}, "birefringence_at_long_wavelengths": 0.148, "birefringence_at_589_nm": 0.168, "abbe_number": 24, "onset_of_direct_absorption_at_1_per_μm_eV": 3.78, "onset_above_band_gap_eV": 0.21, "onset_of_direct_absorption_at_10_per_μm_eV": 4.38, "direct_absorption_at_589_nm_per_μm": 0, "efficiency_of_an_ideal_solar_cell_0.5_μm_thick_by_direct_absorption_percent": 0.5}, "structure": {"cell": {"a": 7.291, "b": 3.823, "c": 9.937, "beta": 107.53}, "sites": [["Cs", "2e", 0.157, 0.25, 0.1967], ["La", "2e", 0.3668, 0.25, 0.8444], ["Cd", "2e", 0.8268, 0.25, 0.4456], ["O", "2e", 0.0462, 0.25, 0.6419], ["O", "2e", 0.5673, 0.25, 0.2856], ["O", "2e", 0.6774, 0.25, 0.0115]], "relaxed_in": "r²SCAN", "starting_structure": "a calculated one from the Alexandria database"}, "ground_state": {"method": "r²SCAN", "program": "dft", "energy_above_hull_meV_per_atom": 76, "magnetic_order": "none"}, "notes_on_the_results": {"notes": ["Every transition is moved up by 0.92 eV, which makes the least direct gap 3.62 eV, as in HSE06. The band gap in HSE06 is 3.57 eV, and without phonons nothing is absorbed between the two.", "The transition across r²SCAN's least direct gap, at Γ, is weak: its Kane energy 2|p|²/m is 0.28 eV, as a mean over polarisations. The first transition at that point whose mean Kane energy is 1 eV or more lies 0.54 eV higher.", "Some polarisation reaches 1 per μm at 3.64 eV, and at 3.97 eV all of them do, a spread of 0.33 eV. The first polarisation lies at 36° from c and the last at 40° from a, 77° apart.", "Up to 11 eV, the mean ε₂, smoothed by 0.1 eV, has peaks of 3.9 at 7.5 eV and 3.1 at 9.4 eV."]}, "run_times": {"this_property": ["HSE06 single point with band energies (12 atoms, 36 k-points, bands at 5 k-points): 32 s on 16 vCPUs (Intel Xeon).", "r²SCAN single point with independent-particle optics (12 atoms, 60 k-points, 30-point k-mesh for the optics, 132 bands, k·p interpolation between the k-points): 87 s on 4 vCPUs (Intel Xeon).", "r²SCAN single point with independent-particle optics (12 atoms, 60 k-points, 1 k-point for the optics, 48 empty bands): 35 s on 4 vCPUs (Intel Xeon).", "Together these used 17 vCPU-minutes."]}}